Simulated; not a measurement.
{"formula": "Ti3CoZn2", "space_group": "P4/mmm", "property": "electric field gradients and quadrupole couplings", "method": {"name": "r²SCAN", "program": "dft", "known_error": "In our tests on 74 crystals, none a known magnet or with a U, 83 quadrupole couplings lay typically 10% from the measured ones, but small ones can be far off, and in four salts with nearly degenerate d orbitals Fe's Mössbauer splittings were mostly 1.6 to 3 times too large."}, "notes": ["The gradients are for atoms at rest. Vzz is the tensor's principal value of largest size. A coupling is the size of eQVzz/h, for the isotope's tabulated quadrupole moment Q (Stone, IAEA, INDC(NDS)-0833, 2021). A site's number counts its element's sites in the structure's order.", "The gradients are those of the magnetic state, whose order, uneven filling of the orbitals or slight distortion can give a site a gradient or an asymmetry that the structure's symmetry forbids. Where it makes a site's atoms differ, the largest is given. An NQR line leaves out the hyperfine field of that order, which would split it.", "The remaining notes are on the crystal's structure and ground state.", "r²SCAN puts the magnetic metals Cr, Fe and Co too low in energy beside many of their compounds, so one that has been made can seem unstable, most of all where that element is among its competing phases.", "r²SCAN can give a metal moments that are too large, or that the real one lacks, and can choose the wrong order."], "caution": "Some of these results are doubtful; see the notes after them.", "values": {"sites": {"Ti1": {"Vzz_1e21_V_per_m2": -0.14, "asymmetry": 0.0, "isotope": "49Ti", "quadrupole_coupling_size_MHz": 0.841, "highest_NQR_line_MHz": 0.18}, "Ti2": {"Vzz_1e21_V_per_m2": 0.35, "asymmetry": 0.0, "isotope": "49Ti", "quadrupole_coupling_size_MHz": 2.07, "highest_NQR_line_MHz": 0.443}, "Co": {"Vzz_1e21_V_per_m2": -0.26, "asymmetry": 0.0, "Vzz_axis": "along c", "isotope": "59Co", "quadrupole_coupling_size_MHz": 2.62, "highest_NQR_line_MHz": 0.561}, "Zn": {"Vzz_1e21_V_per_m2": -1.16, "asymmetry": 0.0, "isotope": "67Zn", "quadrupole_coupling_size_MHz": 3.43, "highest_NQR_line_MHz": 1.03}}}, "structure": {"cell": {"a": 3.042, "c": 9.567}, "sites": [["Ti", "1a", 0, 0, 0], ["Ti", "2g", 0, 0, 0.3485], ["Co", "1d", 0.5, 0.5, 0.5], ["Zn", "2h", 0.5, 0.5, 0.1763]], "relaxed_in": "r²SCAN", "starting_structure": "a calculated one from the Alexandria database"}, "ground_state": {"method": "r²SCAN", "program": "dft", "energy_above_hull_meV_per_atom": 30, "magnetic_order": "ferrimagnetic"}, "notes_on_the_results": {"notes": ["By Löwdin's projections, Co's d orbitals hold 7.78 electrons, and dxy + dx²−y² − (dxz + dyz)/2 − dz² is −0.02, with z along the axis of Vzz. These counts move charge from anions to cations, so they compare only between sites with like neighbours, and to about 0.03 electron. A positive imbalance makes Vzz more positive, but uneven p orbitals, which aren't counted, often outweigh it.", "At Ti1, Ti2 and Zn, a coarser mesh of k-points may change the gradient by up to a quarter, or by 0.04 × 10²¹ V/m² where it is small."]}, "run_times": {"this_property": ["r²SCAN single point with electric field gradients, 2 runs (6 atoms, spin-polarised): 31 s (2,250 k-points) and 52 s (4,332 k-points) on 16 vCPUs (AMD EPYC).", "r²SCAN single point (6 atoms, 972 k-points, spin-polarised): 53 s on 4 vCPUs (AMD EPYC).", "Together these used 26 vCPU-minutes."]}}